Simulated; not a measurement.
{"formula": "CaIn2Bi5", "space_group": "I4/mmm", "property": "plasma frequency and Fermi velocity", "method": {"name": "r²SCAN+rVV10", "program": "The DFT code and BoltzTraP2 26.3.1", "known_error": "In our tests on 28 metals, its plasma frequencies missed the measured ones by 13% in the median and were mostly too high, most of all in the magnets Fe and FeSn, at 1.7 and 2.6 times the measured."}, "notes": ["BoltzTraP2 interpolated the bands from 4200 irreducible k-points. The sums over the Fermi surface are at 300 K, without spin–orbit coupling. The plasma frequency is Drude's, unscreened. All electrons are taken to have one mean free path λ, which isn't calculated. Correlations that make electrons heavier are left out."], "values": {"plasma_frequency_eV": 5.99, "rms_fermi_velocity_1e5_m_per_s": 8.56, "resistivity_times_mean_free_path_1e-16_ohm_m2": 12.5, "lowest_plasma_frequency_eV": 5.79, "highest_plasma_frequency_eV": 6.39, "resistivity_times_mean_free_path_along_best_axis_1e-16_ohm_m2": 10.8, "resistivity_times_mean_free_path_along_worst_axis_1e-16_ohm_m2": 13.6}, "structure": {"cell": {"a": 8.232, "c": 6.964}, "sites": [["Ca", "2a", 0, 0, 0], ["In", "4c", 0, 0.5, 0], ["Bi", "2b", 0, 0, 0.5], ["Bi", "8f", 0.25, 0.25, 0.25]], "relaxed_in": "r²SCAN+rVV10", "starting_structure": "a calculated one from the Alexandria database"}, "ground_state": {"method": "r²SCAN+rVV10", "program": "dft", "energy_above_hull_meV_per_atom": 119, "magnetic_order": "none"}, "notes_on_the_results": {"notes": ["The plasma frequency is 5.79 eV in the ab plane and 6.39 along c, with a root mean square of 5.99. On their own k-mesh, these sums have 0.55 states per eV and atom at the Fermi level.", "The resistivity times λ is 13.6 × 10⁻¹⁶ Ω m² in the ab plane and 10.8 along c, with a harmonic mean of 12.5."]}, "run_times": {"this_property": ["r²SCAN+rVV10 single point with band energies (8 atoms, 192 k-points, bands at 40 k-points): 19 s on 4 vCPUs (AMD EPYC).", "r²SCAN+rVV10 single point with band energies, 11 runs (8 atoms, 192 k-points): from 10 s (bands at 94 k-points) to 57 s (bands at 2,100 k-points) on 16 vCPUs (AMD EPYC), summing to 5.5 min.", "BoltzTraP2, band interpolation and Boltzmann transport, 5 runs (8 atoms, 5 bands): from 9 s (40 irreducible k-points) to 26 s (1,470 irreducible k-points) on 4 vCPUs (Intel Xeon), summing to 82 s.", "BoltzTraP2, band interpolation and Boltzmann transport (8 atoms, 5 bands, 4,200 irreducible k-points): 91 s on 32 vCPUs (AMD EPYC).", "Together these used 2.4 vCPU-hours."]}}